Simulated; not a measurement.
{"formula": "La2NiO4", "space_group": "I4/mmm", "property": "vacancy", "of": {"defect": "O vacancy", "site": ["O", "4c", 0, 0.5, 0], "charge": 0}, "method": {"name": "r²SCAN+U (U = 2.4 eV on Ni) supercell, relaxed in a fixed cell", "program": "dft"}, "notes": ["It is in an antiferromagnetic supercell of 84 atoms that repeats every 11.0 Å.", "With a U, the energy of elemental O has a shift that is fitted to measured formation enthalpies.", "In the compound the chemical potential of O is at most its element's, and wherever it is lower, the vacancy costs less by as much.", "Only the neutral defect was calculated, though in a crystal with a gap a charged one may cost less.", "An element's sites are numbered in the order in which the structure lists them.", "The remaining notes are on the crystal's structure and ground state.", "A measured crystal that otherwise matches it is reported with a distortion to a lower symmetry, which the calculated one lacks.", "A real form can lie above another if it is made at high pressure or temperature. DFT can also misrank two forms, as r²SCAN puts rutile above anatase, and hcp Co above bcc.", "In our tests on oxides of divalent Mn or Ni, the gap in r²SCAN with a U was mostly too narrow, by up to 1.8 eV.", "r²SCAN+U can choose the wrong magnetic order, or give one to a crystal that really has none."], "caution": "Some of these results are doubtful; see the notes after them.", "values": {"formation_energy_with_its_atom_put_in_its_element_eV": 4.95, "element_as": "O₂'s fitted energy", "change_of_net_moment_muB": 0.0}, "structure": {"cell": {"a": 3.887, "c": 12.508}, "sites": [["La", "4e", 0, 0, 0.3637], ["Ni", "2a", 0, 0, 0], ["O", "4c", 0, 0.5, 0], ["O", "4e", 0, 0, 0.1775]], "relaxed_in": "r²SCAN+U (U = 2.4 eV on Ni)", "starting_structure": "a calculated one from the Materials Project"}, "ground_state": {"method": "r²SCAN+U", "program": "dft", "energy_above_hull_meV_per_atom": 16, "magnetic_order": "antiferromagnetic"}, "notes_on_the_results": {"notes": ["Another defect let the crystal relax to a form that is 4 meV per atom lower, so the crystal is unstable at 0 K, and these numbers are for the undistorted form.", "Of the sites that DFT relaxed, the cheapest is O1.", "Relaxing moves the nearest atoms: 2 Ni by 0.22 Å inwards. The only distance that shortens by 0.4 Å or more, to under 3.6 Å, is Ni–Ni, from 3.89 to 3.45 Å.", "The crystal's gap in r²SCAN+U is 1.73 eV, and the vacancy leaves 2.0 electrons in it, about 1.0 eV above the valence band.", "Taken as a simple anion's, the vacancy frees two electrons. A U can hold them on single atoms, so relaxations were started with them on chosen atoms, and with none chosen. In the lowest, no single atom with a U takes up much of them. Every start ended in that state. Other placements may be lower.", "A learned potential (PET-OMat) finds the crystal itself ready to distort, which may be its own error, so DFT started from the undistorted crystal. Other minima weren't looked for, and one may be lower. Also relaxed: O2, 0.83 eV higher (its largest move is Ni's 0.48 Å and its highest filled level lies about 1.4 eV above the valence band).", "The remaining notes are on the crystal's structure and ground state.", "Another structure of this formula, a measured one (COD 1006044) in space group Cmce, lies 6 meV per atom below the crystal."]}, "run_times": {"this_property": ["The learned potential PET-OMat, relaxations of a supercell with a vacancy (83 atoms, 2 defect positions): 97 s on 16 vCPUs (AMD EPYC).", "r²SCAN+U relaxation in a fixed cell, 7 runs (8 k-points, spin-polarised): from 2.1 min (83 atoms, 7 steps) to 5.5 min (83 atoms, 8 steps) on 16 vCPUs (AMD EPYC), summing to 24 min.", "r²SCAN+U single point, 2 runs (14 atoms, spin-polarised): 7 s (48 k-points) and 9 s (96 k-points) on 4 vCPUs (AMD EPYC).", "r²SCAN+U single point (83 atoms, 16 k-points, spin-polarised): 2.0 min on 16 vCPUs (AMD EPYC).", "Together these used 7.4 vCPU-hours.", "Its runs, timed or not, include those on the perfect crystal, but not any shared ones behind its element's energy."]}}